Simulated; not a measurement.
{"material": "amorphous In₄₇Zn₂₇Sn₂₆ oxide", "family": "amorphous oxide semiconductors", "design": {"base": "In", "second": "Sn", "second_percent": 26, "third": "Zn", "third_percent": 27, "fourth": null, "fourth_percent": 0}, "nominal_atomic_percent": {"In": 18.84, "O": 59.92, "Sn": 10.42, "Zn": 10.82}, "method": "One cell of this glass, which learned potentials quenched from the melt and DFT then relaxed. One cell's values scatter about the glass's. Springs kept the hot anions from pairing. So fast a quench leaves more disorder than a real glass has, and the composition may really crystallise or unmix. VASP then calculated the cells in r²SCAN+rVV10 at one k-point, without spin. A cell counts as relaxed if no force is over 0.15 eV/Å. A learned potential proposes how the ions follow a strain or a field, and directions in which it slides are pinned. That can leave one cell's modulus a fifth too high. The moduli are Voigt's averages, an upper bound. Neighbours are counted within 1.32 times the cation's usual distance to its three nearest anions, and their means are over the cations. The mean bond length averages each kind of bond's median. The formation energy is from the elements' crystals and molecules, whose runs had their own cutoff and k-meshes, with no correction. The electrons' responses are plain r²SCAN's. ε∞ is from our DFT code, by perturbation theory on a 3×3×3 mesh, with the cells as VASP had relaxed them. The ions' part of κ is VASP's, with Born charges from a finite field at one k-point. The spectrum is VASP's, of independent electrons on a 3×3×3 mesh, with the empty bands raised by HSE06's shift. Tauc's line is fitted where α is 30,000 to 200,000 per cm, and no gap is given where it ends well below the cells' lowest transitions. The index is at 633 nm, from our DFT code's ε∞, with that spectrum's dispersion.", "check_against_measurements": {"summary": "Against measurements on dense films and bulk glasses of oxides and oxynitrides, this method's mean error, and its root-mean-square error in a change, were: density 1% low and 5% (45 cases); Young's modulus 18% low and 21% (29 cases); index 1% high and 3% (34 cases); dielectric constant κ 3% low and 37% (76 cases); Tauc gap 13% low and 23% (31 cases, and 1 with no value). Over amorphous materials of all sorts, they were 1% high and 2% for 50 bond lengths, and 1% high and 13% for 53 coordination numbers. No formation energy or thermal conductivity was compared. Those cases had ε∞ from VASP's finite field at one k-point, so the index and κ with our DFT code's ε∞ haven't been compared with measurements.", "properties": {"density": {"bar": "met", "least_change_taken_as_resolved": "12%"}, "Young's modulus": {"bar": "missed, with an error in a change of 21% (23% among films), against a bar of 11% and 64% for predicting no change", "least_change_taken_as_resolved": "26%"}, "refractive index": {"bar": "missed, with an error in a change of 4.1% among films, against a bar of 3.5% and 19% for predicting no change", "least_change_taken_as_resolved": "7%"}, "dielectric constant κ": {"bar": "missed, with an error in a change of 37% (45% among films), against a bar of 15% and 90% for predicting no change", "least_change_taken_as_resolved": "57%"}, "mean bond length": {"bar": "missed, with an error in a change of 2.7% among films, against a bar of 2% and 22% for predicting no change", "least_change_taken_as_resolved": "4%"}, "mean coordination number": {"bar": "missed, with an error in a change of 13% (15% among films), against a bar of 10% and 69% for predicting no change", "least_change_taken_as_resolved": "17%"}}}, "atoms_in_the_cell": {"In": 18, "O": 57, "Sn": 10, "Zn": 10}, "density_g_per_cm3": 6.44, "youngs_modulus_gpa": 92.89, "mean_coordination": 5.263, "mean_bond_length_angstrom": 2.09, "formation_energy_ev_per_atom": -1.717, "static_dielectric_constant": 15.828, "refractive_index": 2.178, "bulk_modulus_gpa": 104.387, "shear_modulus_gpa": 34.361, "electronic_dielectric_constant": 4.422, "hse06_gap_between_levels_at_gamma_ev": 1.795, "failures": [], "structure_from_the_learned_potential": {"cubic_cell_side_angstrom": 10.765, "positions_angstrom": {"In": [[0.36, 3.749, 9.231], [9.292, 3.593, 5.778], [10.339, 0.586, 0.218], [8.924, 5.662, 0.873], [6.365, 5.649, 9.704], [6.098, 8.248, 7.347], [3.764, 5.321, 7.755], [8.603, 1.383, 2.747], [9.302, 6.295, 8.247], [1.414, 6.946, 9.83], [2.734, 1.911, 8.374], [5.853, 0.366, 8.295], [0.191, 0.991, 6.561], [2.138, 9.061, 2.077], [2.639, 9.485, 7.707], [4.645, 8.563, 10.562], [1.799, 3.807, 5.611], [3.989, 0.181, 5.126]], "O": [[4.671, 7.15, 3.022], [10.446, 5.389, 2.388], [4.607, 2.207, 1.13], [9.942, 7.841, 4.605], [6.271, 9.2, 9.321], [3.325, 5.408, 5.705], [5.901, 10.754, 4.133], [3.426, 4.764, 1.651], [7.078, 5.374, 1.825], [10.37, 9.681, 6.469], [8.828, 10.629, 4.271], [8.712, 10.362, 1.526], [7.206, 2.562, 1.878], [4.842, 6.543, 0.001], [9.246, 4.26, 7.84], [5.471, 7.612, 5.442], [2.253, 5.116, 9.167], [7.911, 2.461, 4.457], [2.176, 2.563, 10.313], [7.985, 7.221, 6.852], [5.881, 1.605, 6.506], [2.525, 1.455, 2.4], [6.319, 8.817, 1.239], [3.963, 0.566, 9.411], [3.77, 3.312, 7.24], [8.02, 6.993, 9.883], [1.241, 0.147, 8.329], [8.884, 1.662, 6.834], [10.314, 1.952, 1.813], [1.103, 2.823, 7.428], [10.484, 5.512, 10.151], [5.091, 3.91, 9.773], [1.844, 7.203, 1.066], [7.465, 8.246, 3.808], [0.1, 5.039, 5.659], [0.205, 2.313, 4.936], [9.191, 7.808, 1.357], [1.416, 10.413, 0.489], [5.509, 6.317, 7.939], [10.052, 2.069, 9.614], [0.132, 7.629, 8.377], [9.251, 9.951, 9.749], [3.625, 9.234, 3.899], [1.863, 7.151, 3.721], [3.042, 8.179, 9.228], [4.547, 9.93, 7.01], [7.008, 1.513, 9.547], [8.171, 5.122, 4.619], [0.487, 9.626, 3.23], [5.236, 3.92, 3.908], [1.943, 10.593, 5.718], [2.304, 7.966, 6.222], [7.776, 4.157, 10.213], [3.424, 2.172, 4.802], [1.923, 3.952, 3.466], [3.893, 9.873, 1.236], [7.319, 9.978, 6.804]], "Sn": [[6.359, 2.809, 0.147], [7.437, 0.778, 5.521], [5.664, 8.95, 3.172], [3.066, 0.888, 0.524], [3.751, 3.019, 2.904], [9.211, 8.987, 3.005], [7.96, 8.874, 0.049], [1.656, 5.652, 2.364], [0.915, 8.877, 5.084], [3.614, 7.186, 4.794]], "Zn": [[10.487, 9.494, 8.432], [4.957, 3.122, 5.69], [7.126, 6.632, 5.019], [8.449, 2.565, 8.677], [5.243, 5.888, 1.763], [9.97, 5.911, 4.215], [0.853, 2.082, 3.148], [3.365, 4.163, 10.573], [8.718, 8.804, 6.014], [7.101, 4.033, 3.284]]}}, "structure_relaxed_by_dft": {"cubic_cell_side_angstrom": 10.751, "positions_angstrom": {"In": [[0.355, 3.738, 9.215], [9.275, 3.585, 5.779], [10.33, 0.583, 0.21], [8.919, 5.65, 0.864], [6.365, 5.63, 9.678], [6.098, 8.235, 7.336], [3.757, 5.331, 7.752], [8.574, 1.366, 2.742], [9.297, 6.291, 8.196], [1.404, 6.928, 9.814], [2.74, 1.905, 8.361], [5.844, 0.362, 8.284], [0.19, 0.993, 6.559], [2.135, 9.051, 2.071], [2.637, 9.461, 7.7], [4.631, 8.54, 10.55], [1.787, 3.819, 5.615], [3.97, 0.185, 5.103]], "O": [[4.657, 7.144, 3.004], [10.43, 5.378, 2.384], [4.605, 2.199, 1.145], [9.935, 7.826, 4.587], [6.261, 9.181, 9.31], [3.321, 5.405, 5.7], [5.896, 10.751, 4.128], [3.422, 4.753, 1.652], [7.094, 5.4, 1.859], [10.354, 9.675, 6.457], [8.814, 10.6, 4.279], [8.683, 10.346, 1.521], [7.181, 2.55, 1.885], [4.85, 6.52, 10.751], [9.214, 4.247, 7.837], [5.463, 7.61, 5.431], [2.243, 5.1, 9.152], [7.896, 2.454, 4.452], [2.174, 2.552, 10.302], [7.978, 7.227, 6.825], [5.894, 1.634, 6.523], [2.517, 1.453, 2.405], [6.306, 8.821, 1.234], [3.966, 0.558, 9.406], [3.76, 3.32, 7.24], [8.02, 6.979, 9.854], [1.252, 0.146, 8.325], [8.873, 1.65, 6.828], [10.29, 1.941, 1.811], [1.103, 2.818, 7.417], [10.488, 5.5, 10.149], [5.084, 3.895, 9.753], [1.846, 7.198, 1.057], [7.455, 8.236, 3.794], [0.09, 5.057, 5.696], [0.193, 2.324, 4.935], [9.188, 7.792, 1.342], [1.415, 10.399, 0.489], [5.523, 6.29, 7.908], [10.038, 2.058, 9.594], [0.144, 7.615, 8.342], [9.235, 9.933, 9.733], [3.615, 9.228, 3.884], [1.856, 7.139, 3.712], [3.049, 8.132, 9.2], [4.535, 9.928, 6.994], [6.993, 1.496, 9.549], [8.164, 5.1, 4.64], [0.483, 9.619, 3.217], [5.227, 3.94, 3.903], [1.933, 10.591, 5.698], [2.302, 7.956, 6.206], [7.769, 4.146, 10.229], [3.432, 2.173, 4.8], [1.918, 3.961, 3.476], [3.893, 9.867, 1.234], [7.298, 9.974, 6.807]], "Sn": [[6.344, 2.796, 0.151], [7.424, 0.781, 5.521], [5.655, 8.943, 3.165], [3.066, 0.888, 0.529], [3.742, 3.018, 2.908], [9.206, 8.97, 2.989], [7.943, 8.855, 0.037], [1.652, 5.648, 2.355], [0.91, 8.873, 5.073], [3.609, 7.174, 4.782]], "Zn": [[10.473, 9.483, 8.42], [4.961, 3.139, 5.694], [7.124, 6.623, 5.005], [8.425, 2.54, 8.662], [5.249, 5.86, 1.768], [9.959, 5.899, 4.218], [0.843, 2.078, 3.153], [3.36, 4.165, 10.559], [8.696, 8.816, 5.969], [7.101, 4.026, 3.289]]}}, "run_times": ["r²SCAN response to a field in our DFT code, 4 runs (95 to 97 atoms): 28 to 34 s each on one H100."]}